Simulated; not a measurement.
{"reaction": "Li(OtBu) → Li + OtBu", "what": "Loss of OtBu from (tert-butoxo)lithium as a radical, in the gas", "ligands": {"OtBu": "tert-butoxo"}, "about": "Each species is calculated as one uncharged molecule in vacuum, in its lowest form found, whatever its form in a real solid, liquid or vapour. Molecules are chosen to fill series, and some have never been made.", "series": ["Loss of OtBu from M(OtBu) as a radical, in the gas", "Loss of X from LiX as a radical, in the gas"], "method": {"program": "The DFT code, in Gaussian basis sets, with all electrons and scalar relativity (X2C).", "structures": "Shapes, conformers and spins were searched with the learned potential OrbMol-v2. The lowest few of each spin were then relaxed in PBE0-D3(BJ), which also gave the harmonic vibrations. That used x2c-TZVPPall on C and H, and the energies' basis on other atoms.", "energies": "Single points on those structures, each with a search for lower electronic states, in x2c-TZVPPall (quadruple zeta from K on) with added diffuse functions, and with no counterpoise correction. Open shells are unrestricted, and so is a singlet where that lowers it. Each species has the spin that is lowest in ωB97M-V, which is the main method. ωB97M(2) is a double hybrid.", "CCSD(T)": "On restricted Hartree–Fock orbitals, in x2c-TZVPPall, plus MP2's change on going to x2c-QZVPPall with added diffuse functions. Hf to Hg instead have cc-pwCVTZ-PP and cc-pwCVQZ-PP, with core potentials. The valence is correlated, with any shells just under it, and the rest is frozen. It isn't extrapolated to a complete basis.", "thermal_terms": "An ideal gas at 1 bar, of rigid rotors with PBE0-D3(BJ)'s unscaled harmonic vibrations. The entropy of modes under about 100 cm⁻¹ is damped by Grimme's formula. Only one conformer counts, so entropies and free energies of floppy molecules are rough. All the methods share these terms, and the spin–orbit shift.", "charges_and_bond_orders": "Intrinsic charges and spin populations come from the DFT code's own form of intrinsic atomic orbitals, and bond orders are Wiberg–Mayer indices in similar orbitals.", "spin_orbit_coupling": "Only degenerate radicals' first-order lowering is counted, from their PBE0 orbitals, or for a free atom from the DFT code's built-in PBE atom."}, "check_against_measurements": "This reaction counts as unchecked, as the check had too few cases like it. On 36 measured main-group bond enthalpies (nearly all to H, halogens or alkyls, and none of them to Ga or In), ωB97M-V is off by a mean of 10 kJ/mol (3.1%), and passes the marks that were set beforehand.", "check_of_the_search": "Of 139 random reactions that were searched again, with 2.5 times the effort and other random starts, 0 of 263 species and 2 of 32 saddles came out over 4 kJ/mol lower. The largest fall in a barrier was 41 kJ/mol (13%). The reaction enthalpies moved by a mean of 0.1 kJ/mol (0.04%). That leaves out 1 whose repeat hadn't ended.", "products_less_reactants": {"enthalpy_at_298_K_kJ_per_mol": {"ωB97M-V": 383.6, "PBE0-D3(BJ)": 355.4, "r²SCAN-D4": 357.6, "ωB97M(2)": 379.5, "CCSD(T)": 389.8}, "agreement": "The 5 values agree on its sign. They span 34 kJ/mol, or 9% of ωB97M-V's.", "its_parts_kJ_per_mol": {"ωB97M-V electronic energy": 389.0, "spin–orbit shift": -0.8, "PBE0-D3(BJ) zero-point energy": -8.3, "heating to 298 K": 3.6}, "PBE0-D3(BJ)_entropy_at_298_K_J_per_mol_K": 125, "ωB97M-V_Gibbs_energy_at_1_bar_kJ_per_mol": {"298 K": 346, "500 K": 320, "700 K": 294}, "D3(BJ)_dispersion's_part_of_PBE0's_value_kJ_per_mol": 4.3}, "the_broken_bond_in_PBE0-D3(BJ)": {"ligand": "OtBu", "distances_Å": {"Li–O": 1.584}, "bond_order": 0.26, "relaxed_force_constant_N_per_m": 258, "ligand's_intrinsic_charge_e": -0.93, "ligand's_Bader_charge_e": -0.91, "electronic_energy_to_part_the_unrelaxed_fragments_kJ_per_mol": 366, "their_relaxation_afterwards_kJ_per_mol": {"the rest": 0, "the ligand": -7}}, "ceilings_on_the_rate": {"method": "A rough ceiling, as no path was searched: the equilibrium constant, times the rate at which the two products would rejoin if every collision of hard spheres 5 Å across did so, and at most kT/h. A barrier to rejoining, a change of spin or the need to line up makes the real rate lower, perhaps by powers of ten. It's the forward rate alone, in the high-pressure limit, so a small molecule at a reactor's pressure can be far slower, and a surface far faster. The rates aren't checked against measurements, and an error of 10 kJ/mol changes one 8-fold at 300 °C. The methods share their entropies, whose error can be tenfold too, and isn't in the spread.", "200 °C": {"log10_of_the_rate_per_s": {"ωB97M-V": -25.6, "PBE0-D3(BJ)": -22.5, "r²SCAN-D4": -22.7, "ωB97M(2)": -25.1, "CCSD(T)": -26.3}, "spread_across_methods_in_powers_of_ten": 3.8, "in_ωB97M-V": {"set_by": "the products' parting", "ΔH_kJ_per_mol": 384, "log10_of_the_prefactor_of_exp(−ΔH/RT)_per_s": 16.9}}, "300 °C": {"log10_of_the_rate_per_s": {"ωB97M-V": -18.2, "PBE0-D3(BJ)": -15.6, "r²SCAN-D4": -15.8, "ωB97M(2)": -17.8, "CCSD(T)": -18.7}, "spread_across_methods_in_powers_of_ten": 3.1, "in_ωB97M-V": {"set_by": "the products' parting", "ΔH_kJ_per_mol": 384, "log10_of_the_prefactor_of_exp(−ΔH/RT)_per_s": 16.9}}, "400 °C": {"log10_of_the_rate_per_s": {"ωB97M-V": -13.0, "PBE0-D3(BJ)": -10.8, "r²SCAN-D4": -11.0, "ωB97M(2)": -12.7, "CCSD(T)": -13.5}, "spread_across_methods_in_powers_of_ten": 2.7, "in_ωB97M-V": {"set_by": "the products' parting", "ΔH_kJ_per_mol": 384, "log10_of_the_prefactor_of_exp(−ΔH/RT)_per_s": 16.8}}}, "species": [{"species": "Li(OtBu)", "name": "(tert-butoxo)lithium", "formula": "C4H9LiO", "spin": "singlet", "starts_relaxed": {"by the learned potential": 24, "by DFT, until clearly higher": 1}, "in_PBE0-D3(BJ)": {"bonds_to_the_centre": [{"ligand": "OtBu", "count": 1, "distances_Å": {"Li–O": 1.584}, "bond_order": 0.26, "relaxed_force_constant_N_per_m": 258, "ligand's_intrinsic_charge_e": -0.93}], "centre's_charge_e": {"intrinsic": 0.93, "Bader": 0.91}, "dipole_moment_D": 5.51, "highest_filled_level_eV": -5.86, "orbital_gap_eV": 4.82, "zero_point_energy_kJ_per_mol": 329.5, "entropy_at_298_K_J_per_mol_K": 337, "strongest_harmonic_infrared_bands_[cm⁻¹,km/mol]": [[115, 139], [1126, 102], [1291, 290], [3029, 89], [3115, 235]], "atoms_Å": "Li 0.000 0.000 0.000; C 2.022 -2.996 1.031; C 1.778 -1.641 1.702; C 3.119 -0.927 1.892; C 1.132 -1.867 3.071; O 0.951 -0.876 0.916; H 2.678 -3.639 1.624; H 2.479 -2.845 0.051; H 1.070 -3.512 0.888; H 2.956 0.044 2.367; H 3.811 -1.504 2.512; H 3.587 -0.756 0.920; H 0.950 -0.906 3.557; H 1.760 -2.475 3.729; H 0.171 -2.373 2.946"}}, {"species": "Li", "name": "lithium atom", "formula": "Li", "spin": "doublet", "⟨S²⟩_in_ωB97M-V": 0.75, "in_PBE0-D3(BJ)": {"centre's_intrinsic_spin_population": 1.0, "dipole_moment_D": 0.0, "highest_filled_level_eV": -3.81, "orbital_gap_eV": 3.04, "zero_point_energy_kJ_per_mol": 0.0, "entropy_at_298_K_J_per_mol_K": 139, "atoms_Å": "Li 0.000 0.000 0.000"}}, {"species": "OtBu", "name": "tert-butoxyl radical", "formula": "C4H9O", "smiles": "CC(C)(C)[O]", "spin": "doublet", "⟨S²⟩_in_ωB97M-V": 0.754}], "run_times": ["search over shapes, conformers and spins, with the learned potential OrbMol-v2, 2 runs (14 to 15 atoms): 17 to 25 s each on 4 vCPUs (Intel Xeon).", "PBE0-D3(BJ) relaxations and vibrations, in the DFT code, 3 runs (1 to 15 atoms): 8 to 124 s each on 4 vCPUs (AMD EPYC).", "single points in four functionals, with PBE0's charges and bond orders, in the DFT code, 3 runs (1 to 15 atoms): 13 to 124 s each on 4 vCPUs (AMD EPYC).", "CCSD(T) in a triple-zeta basis, and MP2 in a quadruple-zeta one, in the DFT code, 2 runs (14 to 15 atoms): 56 to 158 s each on 16 vCPUs (AMD EPYC).", "CCSD(T) in a triple-zeta basis, and MP2 in a quadruple-zeta one, in the DFT code (1 atoms): 5 s on 4 vCPUs (AMD EPYC).", "PBE0-D3(BJ) single points of the two unrelaxed fragments, in the DFT code (14 atoms): 28 s on 4 vCPUs (AMD EPYC)."]}